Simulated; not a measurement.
{"formula": "NaNpF6", "space_group": "Fm-3m", "property": "relaxed structure and formation energy", "method": {"name": "r²SCAN", "program": "dft", "known_error": "On compounds of Pa to Cm in our tests, with or without rVV10, it missed over 50 measured formation enthalpies by 0.07 to 0.08 eV per atom and 147 volumes by 2.2% on average. Its competing phases and elements may have used any of our builds."}, "notes": ["A learned potential took the relaxation's first steps, and DFT finished it. No distortion of lower symmetry was looked for, except any that an order of spins or orbitals brings, so the crystal may be unstable against one.", "The values with spin–orbit coupling rest on a further run, with no atom moved and the spins started along c. All the others leave it out. With Pa to Cm we haven't tested the coupling's effect on the formation energy against measurement, and it can differ much between functionals and between programs.", "In our tests the cohesive energies of Th to Cm missed by up to 1 eV per atom.", "The formation energy is relative to bcc Na, α-Np and F₂ molecules.", "Our list of phases has no other structure of this formula, so none was compared.", "A partly filled 5f shell has several states in r²SCAN, and a calculation can end in one that is up to 0.1 eV per atom above the lowest, with another gap and another ranking of the magnetic orders.", "The moments on neptunium are the spins alone, without the orbital moment, which opposes the spin and is usually as large or larger. The real moments on neptunium, and their order, may be quite different, or they may vanish.", "Neptunium has no stable isotope, so this crystal is radioactive.", "With spin–orbit coupling a gap in r²SCAN is usually too narrow, so it needn't be nearer the real one than the gap without.", "r²SCAN can choose the wrong magnetic order, or give one to a crystal that really has none."], "caution": "Some of these results are doubtful; see the notes after them.", "structure": {"cell": {"a": 8.686}, "sites": [["Na", "4a", 0, 0, 0], ["Np", "4b", 0.5, 0.5, 0.5], ["F", "24e", 0.262, 0, 0]], "relaxed_in": "r²SCAN", "before_relaxation": {"source": "a calculated one, made by putting other elements into a structure from the Materials Project or the Crystallography Open Database and relaxing it with the learned potential PET-OMat", "space_group": "Fm-3m", "cell": {"a": 8.807}, "sites": [["Na", "4a", 0, 0, 0], ["Np", "4b", 0.5, 0.5, 0.5], ["F", "24e", 0.2641, 0, 0]]}}, "values": {"formation_energy_eV_per_atom": -3.49, "energy_above_hull_meV_per_atom": 0, "cohesive_energy_eV_per_atom": 4.83, "band_gap_eV": 1.3, "gap_is_direct": true, "least_direct_gap_eV": 1.3, "density_g_per_cm3": 3.79, "volume_Å3_per_atom": 20.48, "magnetic_order": "ferromagnetic", "kind_of_order_is_decided_in_this_method": false, "net_moment_μB_per_formula_unit": 2.0, "formation_energy_with_spin_orbit_eV_per_atom": -3.513, "band_gap_with_spin_orbit_eV": 1.13, "dimensions_of_bonding": 3, "is_polar": false, "nearest_neighbours_Å": {"Np–F": 2.07, "Na–F": 2.28}, "neighbours": {"Na": "6 F at 2.28 Å [NaF₆ octahedron]", "Np": "6 F at 2.07 Å [NpF₆ octahedron]", "F": "1 Np at 2.07 Å and 1 Na at 2.28 Å"}, "lowest_mixture_of_other_formulas": [{"formula": "Na3NpF8", "space_group": "I4/mmm", "share_of_atoms": 0.409, "formation_energy_eV_per_atom": -3.356, "structure_is_by_analogy": true}, {"formula": "NpF6", "space_group": "Pnma", "share_of_atoms": 0.318, "formation_energy_eV_per_atom": -3.303, "structure_is_from": "the Materials Project"}, {"formula": "NaNp2F9", "space_group": "Cc", "share_of_atoms": 0.273, "formation_energy_eV_per_atom": -3.867, "structure_is_by_analogy": true}], "energy_above_that_mixture_meV_per_atom": -11}, "notes_on_the_results": {"notes": ["The hull is built from a list of measured and predicted phases of these elements, in the same method. Most of those were relaxed by a learned potential and then loosely by DFT, which in a few left the potential's cell as it was. Where a further search of such a phase's structure and magnetic order ended lower and lowers the hull, that result counts.", "The lowest orders that were compared lie within 1 meV per magnetic atom of each other, so in this method the crystal would order only below about 10 K, if at all, unless other pairs of spins couple more strongly.", "Through its 6 F, Na shares corners with 6 Np. Through its 6 F, Np shares corners with 6 Na.", "The NaNp₂F₉ in the mixture lies 4 meV per atom below a measured form, which is in space group Pnma (COD 2106862).", "The relaxed crystal is itself among the listed phases, one built by analogy with a form of NaUF₆.", "The magnetic order is undecided, since the lowest states are too close to rank with confidence.", "A distortion to a lower symmetry strains the crystal by up to 1.8% and shifts atoms by up to 0.01 Å, which is averaged out in the structure that is given.", "The band gap is direct, at L. Both edges of the gap belong to the majority spin. r²SCAN puts the filled 5f levels of neptunium too high and the empty ones too low, so the real gap may be much wider than r²SCAN's, as it was by 1.5 to 2 eV in our tests of three dioxides."]}, "run_times": {"relaxation_and_ground_state": ["r²SCAN single point, 16 runs: from 6 s (8 atoms, 6×6×6 k-mesh, light settings) to 1.8 min (16 atoms, 108 k-points, spin-polarised, light settings) on 4 vCPUs (Intel Xeon), summing to 7.8 min.", "r²SCAN single point, 14 runs (spin-polarised): from 5 s (8 atoms, 5×5×5 k-mesh, light settings) to 3.8 min (16 atoms, 256 k-points) on 16 vCPUs, summing to 12 min.", "r²SCAN relaxation, 2 runs (8 atoms, spin-polarised): 42 s (6×6×6 k-mesh, 5 steps) and 78 s (4×4×4 k-mesh, 8 steps) on 4 vCPUs (Intel Xeon).", "r²SCAN relaxation, 6 runs (16 atoms, spin-polarised): from 18 s (108 k-points, 2 steps) to 9.7 min (256 k-points, 8 steps) on 16 vCPUs (AMD EPYC), summing to 14 min.", "r²SCAN single point with band energies (8 atoms, 6×6×6 k-mesh, bands at 61 k-points, spin-polarised): 6 s on 16 vCPUs (AMD EPYC).", "r²SCAN single point with band energies, 2 runs (8 atoms, spin-polarised): 14 s (50 k-points, bands at 12 k-points) and 22 s (6×6×6 k-mesh, bands at 22 k-points) on 4 vCPUs (Intel Xeon).", "r²SCAN+SOC single point with band energies (8 atoms, 50 k-points, bands at 12 k-points): 2.4 min on 4 vCPUs (Intel Xeon).", "r²SCAN+SOC single point with band energies (8 atoms, 50 k-points, with a search for the band edges over many further k-points): 44 s on 16 vCPUs (AMD EPYC).", "Together these used 8.2 vCPU-hours."]}}